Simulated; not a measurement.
{"formula": "Sc4IrZn2Al", "space_group": "R-3m", "property": "electric field gradients and quadrupole couplings", "method": {"name": "r²SCAN", "program": "dft", "known_error": "These runs use's own PAW data, which differ from the ground state's."}, "notes": ["The gradients are for atoms at rest. Vzz is the tensor's principal value of largest size. A coupling is the size of eQVzz/h, for the isotope's tabulated quadrupole moment Q (Stone, IAEA, INDC(NDS)-0833, 2021). A site's number counts its element's sites in the structure's order.", "Spin–orbit coupling is left out, which can move the gradients at and beside Ir. In our tests it moved some heavy elements' by next to nothing, and Bi's in Bi₂Se₃ by over half."], "caution": "Some of these results are doubtful; see the notes after them.", "structure": {"cell": {"a": 4.686, "c": 22.864}, "sites": [["Sc", "6c", 0, 0, 0.1191], ["Sc", "6c", 0, 0, 0.3704], ["Ir", "3a", 0, 0, 0], ["Zn", "6c", 0, 0, 0.2446], ["Al", "3b", 0, 0, 0.5]], "relaxed_in": "r²SCAN", "starting_structure": "a calculated one from the Alexandria database"}, "values": {"sites": {"Sc1": {"Vzz_1e21_V_per_m2": -1.66, "asymmetry": 0.0, "isotope": "45Sc", "quadrupole_coupling_size_MHz": 8.85, "highest_NQR_line_MHz": 1.9}, "Sc2": {"Vzz_1e21_V_per_m2": 1.86, "asymmetry": 0.0, "isotope": "45Sc", "quadrupole_coupling_size_MHz": 9.92, "highest_NQR_line_MHz": 2.13}, "Ir": {"Vzz_1e21_V_per_m2": 7.74, "asymmetry": 0.0, "Vzz_axis": "along c (towards a neighbouring Sc)", "isotope": "191Ir", "quadrupole_coupling_size_MHz": 153, "highest_NQR_line_MHz": 76.4}, "Zn": {"Vzz_1e21_V_per_m2": 0.81, "asymmetry": 0.0, "isotope": "67Zn", "quadrupole_coupling_size_MHz": 2.39, "highest_NQR_line_MHz": 0.718}, "Al": {"Vzz_1e21_V_per_m2": -0.87, "asymmetry": 0.0, "isotope": "27Al", "quadrupole_coupling_size_MHz": 3.1, "highest_NQR_line_MHz": 0.929}}}, "ground_state": {"method": "r²SCAN", "program": "dft", "energy_above_hull_meV_per_atom": 6, "magnetic_order": "none"}, "notes_on_the_results": {"notes": ["By Löwdin's projections in the DFT code, Ir's d orbitals hold 8.14 electrons, and dxy + dx²−y² − (dxz + dyz)/2 − dz² is +0.04, with z along the axis of Vzz. These counts move charge from anions to cations, so they compare only between sites with like neighbours, and to about 0.03 electron. A positive imbalance makes Vzz more positive, but uneven p orbitals, which aren't counted, often outweigh it.", "The gradient at Ir is less sure than the known error says.", "At Sc1, Sc2, Zn and Al, a coarser mesh of k-points may change the gradient by up to a quarter, or by 0.04 × 10²¹ V/m² where it is small."]}, "run_times": {"this_property": ["r²SCAN single point with electric field gradients (8 atoms, 2,916 k-points): 94 s on 4 vCPUs (Intel Xeon).", "r²SCAN single point with electric field gradients on a coarser k-mesh as a check (8 atoms, 1,372 k-points): 52 s on 4 vCPUs (Intel Xeon).", "r²SCAN single point (8 atoms, 784 k-points): 20 s on 4 vCPUs (AMD EPYC).", "Together these used 11 vCPU-minutes."]}}